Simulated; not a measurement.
{"series": "Monolayers with N₂ on the site of an anion", "what_changes": "the host", "about": "These values are gathered from the members' own records, and the series may have further members that aren't given here. A pair of members is compared in the methods that have both. The methods disagree on it if two put it in opposite orders, each by more than any stated margin, and it's otherwise too close to tell if one is within that margin. Signs are counted likewise. A percentage is null where the mean size is within the margin. Agreement between methods doesn't show that they're right.", "quantities": [{"quantity": "the neutral defect's formation energy, with every element from its own phase, in eV", "methods_and_checks": ["Plane-wave DFT, of single defects or pairs in free-standing monolayers, in cells of 72 to 252 sites at Γ, with no spin–orbit coupling. Each charge's lowest shape and spin was searched for, and charged cells are corrected to a lone defect. HSE06, r²SCAN+rVV10 and rev-vdW-DF2 are relaxed on their own lattices. The screened hybrid, whose exact exchange follows the sheet's screening, is a single point on HSE06's structure. X_Y is X on a site of Y, v a vacancy, ad an adatom and i an interstitial. The levels missed their lab check, by about 15% of the gap against 12 that were measured on substrates, and ordered those no better than chance. HSE06's type of doping was right in 24 of 26 cases. No formation energy was checked against a measurement."], "members": [{"member": "N₂_S in MoS₂", "note": "At the charge 0 the same atoms were 0.8 eV lower as another defect, in HSE06, which isn't counted.", "HSE06": 3.7, "r²SCAN+rVV10": 3.16, "rev-vdW-DF2": 3.22}, {"member": "N₂_S in WS₂", "note": "At the charge 0 the same atoms were 0.8 eV lower as another defect, in HSE06, which isn't counted.", "HSE06": 3.87, "r²SCAN+rVV10": 3.34, "rev-vdW-DF2": 3.41}, {"member": "N₂_Se in WSe₂", "note": "At the charge 0 the same atoms were 0.7 eV lower as another defect, in HSE06, which isn't counted.", "HSE06": 3.59, "r²SCAN+rVV10": 2.99, "rev-vdW-DF2": 2.99}, {"member": "N₂_Se in MoSe₂", "note": "At the charge 0 the same atoms were 0.7 eV lower as another defect, in HSE06, which isn't counted.", "HSE06": 3.51, "r²SCAN+rVV10": 2.91, "rev-vdW-DF2": 2.9}, {"member": "N₂_Te in MoTe₂", "HSE06": 3.04, "r²SCAN+rVV10": 2.42, "rev-vdW-DF2": 2.37}, {"member": "N₂_Se in InSe", "note": "At the charge 0 the same atoms were 1.5 eV lower as another defect, in HSE06, which isn't counted.", "HSE06": 4.03, "r²SCAN+rVV10": 3.61, "rev-vdW-DF2": 3.24}, {"member": "N₂_S in HfS₂", "note": "At the charge 0, r²SCAN+rVV10 has another shape or spin than HSE06, and rev-vdW-DF2 starts from that.", "HSE06": 3.3, "r²SCAN+rVV10": 2.87, "rev-vdW-DF2": 2.74}, {"member": "N₂_S in ZrS₂", "HSE06": 2.99, "r²SCAN+rVV10": 2.64, "rev-vdW-DF2": 2.4}, {"member": "N₂_Se in HfSe₂", "note": "The defect overlaps its images, so this value depends on the cell's size. In r²SCAN+rVV10 it moves by +0.26 eV from Γ to the zone's boundary. In r²SCAN+rVV10 and rev-vdW-DF2 a carrier spreads over the cell, unlike in HSE06. At the charge 0, r²SCAN+rVV10 has another shape or spin than HSE06, and rev-vdW-DF2 starts from that.", "HSE06": 2.73, "r²SCAN+rVV10": 2.22, "rev-vdW-DF2": 1.62}, {"member": "N₂_Se in PtSe₂", "note": "The defect overlaps its images, so this value depends on the cell's size. In r²SCAN+rVV10 it moves by +0.14 eV from Γ to the zone's boundary. At the charge 0 the same atoms were 1.1 eV lower as another defect, in HSE06, which isn't counted.", "HSE06": 3.18, "r²SCAN+rVV10": 2.72, "rev-vdW-DF2": 2.61}, {"member": "N₂_S in PtS₂", "note": "The defect overlaps its images, so this value depends on the cell's size. In r²SCAN+rVV10 it moves by +0.13 eV from Γ to the zone's boundary. At the charge 0, r²SCAN+rVV10 has another shape or spin than HSE06, and rev-vdW-DF2 starts from that. At the charge 0 the same atoms were 1.4 eV lower as another defect, in HSE06, which isn't counted.", "HSE06": 3.37, "r²SCAN+rVV10": 2.94, "rev-vdW-DF2": 2.82}, {"member": "N₂_S in SnS₂", "note": "At the charge 0 the same atoms were 1.1 eV lower as another defect, in HSE06, which isn't counted.", "HSE06": 2.91, "r²SCAN+rVV10": 2.53, "rev-vdW-DF2": 1.99}, {"member": "N₂_Se in SnSe₂", "note": "Its atoms didn't stay as named."}, {"member": "N₂_Se in GaSe", "note": "At the charge 0 the same atoms were 0.7 eV lower as another defect, in HSE06, which isn't counted.", "HSE06": 3.68, "r²SCAN+rVV10": 3.27, "rev-vdW-DF2": 2.99}, {"member": "N₂_S in GaS", "note": "At the charge 0, r²SCAN+rVV10 has another shape or spin than HSE06, and rev-vdW-DF2 starts from that. In that shape the group has parted. At the charge 0 the same atoms were 0.9 eV lower as another defect, in HSE06, which isn't counted.", "HSE06": 3.95, "r²SCAN+rVV10": 3.54, "rev-vdW-DF2": 3.58}, {"member": "N₂_S in SnS", "note": "At the charge 0, r²SCAN+rVV10 has another shape or spin than HSE06, and rev-vdW-DF2 starts from that. At the charge 0 the same atoms were 1.5 eV lower as another defect, in HSE06, which isn't counted.", "HSE06": 3.72, "r²SCAN+rVV10": 3.24, "rev-vdW-DF2": 3.07}], "agreement": {"margin": 0.1, "all methods": {"on_each_member's_sign": {"agree": 15, "disagree": 0}, "on_each_pair's_order": {"agree": 84, "disagree": 3, "too_close_to_tell": 18}}, "r²SCAN+rVV10 against HSE06": {"on_each_member's_sign": {"agree": 15, "disagree": 0}, "on_each_pair's_order": {"agree": 88, "disagree": 1, "too_close_to_tell": 16}, "mean_difference": -0.478, "mean_absolute_difference_as_percent_of_the_mean_size": 13.9, "mean_absolute_difference_in_changes_between_members_as_percent_of_their_mean_size": 20.9}, "rev-vdW-DF2 against HSE06": {"on_each_member's_sign": {"agree": 15, "disagree": 0}, "on_each_pair's_order": {"agree": 90, "disagree": 1, "too_close_to_tell": 14}, "mean_difference": -0.641, "mean_absolute_difference_as_percent_of_the_mean_size": 18.7, "mean_absolute_difference_in_changes_between_members_as_percent_of_their_mean_size": 42.2}}}, {"quantity": "the (+1/0) level, in eV above the middle of each method's own gap", "methods_and_checks": ["Plane-wave DFT, of single defects or pairs in free-standing monolayers, in cells of 72 to 252 sites at Γ, with no spin–orbit coupling. Each charge's lowest shape and spin was searched for, and charged cells are corrected to a lone defect. HSE06, r²SCAN+rVV10 and rev-vdW-DF2 are relaxed on their own lattices. The screened hybrid, whose exact exchange follows the sheet's screening, is a single point on HSE06's structure. X_Y is X on a site of Y, v a vacancy, ad an adatom and i an interstitial. The levels missed their lab check, by about 15% of the gap against 12 that were measured on substrates, and ordered those no better than chance. HSE06's type of doping was right in 24 of 26 cases. No formation energy was checked against a measurement."], "members": [{"member": "N₂_S in MoS₂", "note": "HSE06's gap is 2.22 eV. At the charge 0 the same atoms were 0.8 eV lower as another defect, in HSE06, which isn't counted.", "HSE06": -0.75, "screened hybrid": -0.8, "r²SCAN+rVV10": -0.78, "rev-vdW-DF2": -0.7}, {"member": "N₂_S in WS₂", "note": "HSE06's gap is 2.36 eV. At the charge 0 the same atoms were 0.8 eV lower as another defect, in HSE06, which isn't counted.", "HSE06": -1.01, "screened hybrid": -1.05, "r²SCAN+rVV10": -1.0, "rev-vdW-DF2": -0.89}, {"member": "N₂_Se in WSe₂", "note": "HSE06's gap is 2.08 eV. At the charge 0 the same atoms were 0.7 eV lower as another defect, in HSE06, which isn't counted.", "HSE06": -0.82, "screened hybrid": -0.85, "r²SCAN+rVV10": -0.79, "rev-vdW-DF2": -0.67}, {"member": "N₂_Se in MoSe₂", "note": "HSE06's gap is 1.98 eV. At the charge 0 the same atoms were 0.7 eV lower as another defect, in HSE06, which isn't counted.", "HSE06": -0.61, "screened hybrid": -0.66, "r²SCAN+rVV10": -0.61, "rev-vdW-DF2": -0.53}, {"member": "N₂_Te in MoTe₂", "note": "HSE06's gap is 1.57 eV.", "HSE06": -0.35, "screened hybrid": -0.3, "r²SCAN+rVV10": -0.31, "rev-vdW-DF2": -0.24}, {"member": "N₂_Se in InSe", "note": "HSE06's gap is 2.27 eV. At the charge +1 the same atoms were 0.5 eV lower as another defect, in HSE06, which isn't counted. At the charge 0 the same atoms were 1.5 eV lower as another defect, in HSE06, which isn't counted.", "HSE06": 0.26, "screened hybrid": 0.25, "r²SCAN+rVV10": 0.08, "rev-vdW-DF2": 0.12}, {"member": "N₂_S in HfS₂", "note": "HSE06's gap is 2.18 eV. At the charge 0, r²SCAN+rVV10 has another shape or spin than HSE06, and rev-vdW-DF2 starts from that. In HSE06 the charge +1 is never the lowest (negative U).", "HSE06": 0.11, "screened hybrid": 0.05, "r²SCAN+rVV10": -0.04, "rev-vdW-DF2": -0.01}, {"member": "N₂_S in ZrS₂", "note": "HSE06's gap is 2.05 eV. In r²SCAN+rVV10, rev-vdW-DF2, r²SCAN+rVV10 with spin–orbit coupling and r²SCAN+rVV10 in the large cell a carrier spreads over the cell, unlike in HSE06. At the charge +1, r²SCAN+rVV10 has another shape or spin than HSE06, and rev-vdW-DF2 starts from that. At the charge +1 the same atoms were 0.2 eV lower as another defect, in HSE06, which isn't counted. In HSE06 the charge 0 is never the lowest (negative U).", "HSE06": 0.24, "screened hybrid": 0.2, "r²SCAN+rVV10": 0.29, "rev-vdW-DF2": 0.3}, {"member": "N₂_Se in HfSe₂", "note": "HSE06's gap is 1.36 eV. The defect overlaps its images, so this value depends on the cell's size. In r²SCAN+rVV10 it moves by +0.16 eV from Γ to the zone's boundary. In r²SCAN+rVV10, rev-vdW-DF2 and r²SCAN+rVV10 with spin–orbit coupling a carrier spreads over the cell, unlike in HSE06. At the charge +1, r²SCAN+rVV10 has another shape or spin than HSE06, and rev-vdW-DF2 starts from that. At the charge 0, r²SCAN+rVV10 has another shape or spin than HSE06, and rev-vdW-DF2 starts from that.", "HSE06": -0.4, "screened hybrid": -0.46, "r²SCAN+rVV10": -0.52, "rev-vdW-DF2": -0.9}, {"member": "N₂_Se in PtSe₂", "note": "HSE06's gap is 1.98 eV. At the charge +1 the same atoms were 1.0 eV lower as another defect, in HSE06, which isn't counted. At the charge 0 the same atoms were 1.1 eV lower as another defect, in HSE06, which isn't counted.", "HSE06": -0.52, "r²SCAN+rVV10": -0.46, "rev-vdW-DF2": -0.37}, {"member": "N₂_S in PtS₂", "note": "HSE06's gap is 2.69 eV. At the charge 0, r²SCAN+rVV10 has another shape or spin than HSE06, and rev-vdW-DF2 starts from that. At the charge +1 the same atoms were 1.1 eV lower as another defect, in HSE06, which isn't counted. At the charge 0 the same atoms were 1.4 eV lower as another defect, in HSE06, which isn't counted.", "HSE06": -0.54, "screened hybrid": -0.53, "r²SCAN+rVV10": -0.51, "rev-vdW-DF2": -0.52}, {"member": "N₂_S in SnS₂", "note": "Its atoms didn't stay as named."}, {"member": "N₂_Se in SnSe₂", "note": "Its atoms didn't stay as named."}, {"member": "N₂_Se in GaSe", "note": "HSE06's gap is 2.85 eV. At the charge +1 the same atoms were 0.2 eV lower as another defect, in HSE06, which isn't counted. At the charge 0 the same atoms were 0.7 eV lower as another defect, in HSE06, which isn't counted.", "HSE06": -0.52, "screened hybrid": -0.55, "r²SCAN+rVV10": -0.67, "rev-vdW-DF2": -0.48}, {"member": "N₂_S in GaS", "note": "HSE06's gap is 3.24 eV. At the charge 0, r²SCAN+rVV10 has another shape or spin than HSE06, and rev-vdW-DF2 starts from that. In that shape the group has parted. At the charge +1 the same atoms were 0.4 eV lower as another defect, in HSE06, which isn't counted. At the charge 0 the same atoms were 0.9 eV lower as another defect, in HSE06, which isn't counted.", "HSE06": -0.56, "screened hybrid": -0.57}, {"member": "N₂_S in SnS", "note": "HSE06's gap is 2.23 eV. At the charge 0, r²SCAN+rVV10 has another shape or spin than HSE06, and rev-vdW-DF2 starts from that. At the charge +1 the same atoms were 0.8 eV lower as another defect, in HSE06, which isn't counted. At the charge 0 the same atoms were 1.5 eV lower as another defect, in HSE06, which isn't counted. In the screened hybrid the charge 0 is never the lowest (negative U).", "HSE06": 0.38, "screened hybrid": 0.31, "r²SCAN+rVV10": 0.12, "rev-vdW-DF2": 0.28}]}, {"quantity": "the (0/-1) level, in eV above the middle of each method's own gap", "methods_and_checks": ["Plane-wave DFT, of single defects or pairs in free-standing monolayers, in cells of 72 to 252 sites at Γ, with no spin–orbit coupling. Each charge's lowest shape and spin was searched for, and charged cells are corrected to a lone defect. HSE06, r²SCAN+rVV10 and rev-vdW-DF2 are relaxed on their own lattices. The screened hybrid, whose exact exchange follows the sheet's screening, is a single point on HSE06's structure. X_Y is X on a site of Y, v a vacancy, ad an adatom and i an interstitial. The levels missed their lab check, by about 15% of the gap against 12 that were measured on substrates, and ordered those no better than chance. HSE06's type of doping was right in 24 of 26 cases. No formation energy was checked against a measurement."], "members": [{"member": "N₂_S in MoS₂", "note": "HSE06's gap is 2.22 eV. At the charge -1, r²SCAN+rVV10 has another shape or spin than HSE06, and rev-vdW-DF2 starts from that. At the charge 0 the same atoms were 0.8 eV lower as another defect, in HSE06, which isn't counted. At the charge -1 the same atoms were 0.6 eV lower as another defect, in r²SCAN+rVV10's rough search, which isn't counted.", "HSE06": 0.82, "screened hybrid": 1.02, "r²SCAN+rVV10": 0.96, "rev-vdW-DF2": 0.78}, {"member": "N₂_S in WS₂", "note": "HSE06's gap is 2.36 eV. At the charge -1, r²SCAN+rVV10 has another shape or spin than HSE06, and rev-vdW-DF2 starts from that. At the charge 0 the same atoms were 0.8 eV lower as another defect, in HSE06, which isn't counted. At the charge -1 the same atoms were 0.7 eV lower as another defect, in r²SCAN+rVV10's rough search, which isn't counted.", "HSE06": 1.11, "screened hybrid": 1.25, "r²SCAN+rVV10": 1.11, "rev-vdW-DF2": 0.88}, {"member": "N₂_Se in WSe₂", "note": "HSE06's gap is 2.08 eV. At the charge -1, r²SCAN+rVV10 has another shape or spin than HSE06, and rev-vdW-DF2 starts from that. At the charge 0 the same atoms were 0.7 eV lower as another defect, in HSE06, which isn't counted. At the charge -1 the same atoms were 0.5 eV lower as another defect, in r²SCAN+rVV10's rough search, which isn't counted.", "HSE06": 0.96, "screened hybrid": 1.1, "r²SCAN+rVV10": 0.99, "rev-vdW-DF2": 0.77}, {"member": "N₂_Se in MoSe₂", "note": "HSE06's gap is 1.98 eV. At the charge -1, r²SCAN+rVV10 has another shape or spin than HSE06, and rev-vdW-DF2 starts from that. At the charge 0 the same atoms were 0.7 eV lower as another defect, in HSE06, which isn't counted. At the charge -1 the same atoms were 0.5 eV lower as another defect, in r²SCAN+rVV10's rough search, which isn't counted.", "HSE06": 0.68, "screened hybrid": 0.89, "r²SCAN+rVV10": 0.86, "rev-vdW-DF2": 0.68}, {"member": "N₂_Te in MoTe₂", "note": "HSE06's gap is 1.57 eV.", "HSE06": 0.27, "screened hybrid": 0.37, "r²SCAN+rVV10": 0.36, "rev-vdW-DF2": 0.32}, {"member": "N₂_Se in InSe", "note": "Its atoms didn't stay as named."}, {"member": "N₂_S in HfS₂", "note": "HSE06's gap is 2.18 eV. At the charge 0, r²SCAN+rVV10 has another shape or spin than HSE06, and rev-vdW-DF2 starts from that. In HSE06 the charge 0 is never the lowest (negative U).", "HSE06": 0.0, "screened hybrid": -0.1, "r²SCAN+rVV10": -0.08, "rev-vdW-DF2": -0.14}, {"member": "N₂_S in ZrS₂", "note": "HSE06's gap is 2.05 eV. In HSE06 the charge 0 is never the lowest (negative U).", "HSE06": 0.12, "screened hybrid": 0.0, "r²SCAN+rVV10": 0.01, "rev-vdW-DF2": 0.06}, {"member": "N₂_Se in HfSe₂", "note": "HSE06's gap is 1.36 eV. The defect overlaps its images, so this value depends on the cell's size. In r²SCAN+rVV10 it moves by -0.14 eV from Γ to the zone's boundary. In r²SCAN+rVV10, rev-vdW-DF2 and r²SCAN+rVV10 with spin–orbit coupling a carrier spreads over the cell, unlike in HSE06. At the charge 0, r²SCAN+rVV10 has another shape or spin than HSE06, and rev-vdW-DF2 starts from that.", "HSE06": -0.28, "screened hybrid": -0.36, "r²SCAN+rVV10": -0.32, "rev-vdW-DF2": -0.11}, {"member": "N₂_Se in PtSe₂", "note": "HSE06's gap is 1.98 eV. At the charge 0 the same atoms were 1.1 eV lower as another defect, in HSE06, which isn't counted. At the charge -1 the same atoms were 0.6 eV lower as another defect, in r²SCAN+rVV10's rough search, which isn't counted.", "HSE06": 0.49, "screened hybrid": 0.45, "r²SCAN+rVV10": 0.38, "rev-vdW-DF2": 0.35}, {"member": "N₂_S in PtS₂", "note": "HSE06's gap is 2.69 eV. At the charge 0, r²SCAN+rVV10 has another shape or spin than HSE06, and rev-vdW-DF2 starts from that. At the charge 0 the same atoms were 1.4 eV lower as another defect, in HSE06, which isn't counted. At the charge -1 the same atoms were 0.8 eV lower as another defect, in r²SCAN+rVV10's rough search, which isn't counted.", "HSE06": 0.61, "screened hybrid": 0.53, "r²SCAN+rVV10": 0.48, "rev-vdW-DF2": 0.51}, {"member": "N₂_S in SnS₂", "note": "Its atoms didn't stay as named."}, {"member": "N₂_Se in SnSe₂", "note": "Its atoms didn't stay as named."}, {"member": "N₂_Se in GaSe", "note": "HSE06's gap is 2.85 eV. In HSE06 at the charge -1 the group has parted, so this level includes breaking its bond. At the charge -1, r²SCAN+rVV10 has another shape or spin than HSE06, and rev-vdW-DF2 starts from that. At the charge 0 the same atoms were 0.7 eV lower as another defect, in HSE06, which isn't counted. At the charge -1 the same atoms were 0.2 eV lower as another defect, in r²SCAN+rVV10's rough search, which isn't counted. In HSE06 the charge -1 is never the lowest (negative U).", "HSE06": 0.84, "screened hybrid": 0.63, "r²SCAN+rVV10": 0.45, "rev-vdW-DF2": 0.9}, {"member": "N₂_S in GaS", "note": "HSE06's gap is 3.24 eV. In HSE06 at the charge -1 the group has parted, so this level includes breaking its bond. At the charge 0, r²SCAN+rVV10 has another shape or spin than HSE06, and rev-vdW-DF2 starts from that. In that shape the group has parted. At the charge 0 the same atoms were 0.9 eV lower as another defect, in HSE06, which isn't counted.", "HSE06": 0.64, "screened hybrid": 0.43, "r²SCAN+rVV10": 0.36, "rev-vdW-DF2": 0.48}, {"member": "N₂_S in SnS", "note": "HSE06's gap is 2.23 eV. At the charge 0, r²SCAN+rVV10 has another shape or spin than HSE06, and rev-vdW-DF2 starts from that. At the charge -1, r²SCAN+rVV10 has another shape or spin than HSE06, and rev-vdW-DF2 starts from that. At the charge 0 the same atoms were 1.5 eV lower as another defect, in HSE06, which isn't counted. In the screened hybrid the charge 0 is never the lowest (negative U).", "HSE06": 0.46, "screened hybrid": 0.28, "r²SCAN+rVV10": 0.3, "rev-vdW-DF2": 0.31}], "agreement": {"margin": 0.1, "all methods": {"on_each_member's_sign": {"agree": 11, "disagree": 0, "too_close_to_tell": 2}, "on_each_pair's_order": {"agree": 54, "disagree": 3, "too_close_to_tell": 21}}, "screened hybrid against HSE06": {"on_each_member's_sign": {"agree": 11, "disagree": 0, "too_close_to_tell": 2}, "on_each_pair's_order": {"agree": 64, "disagree": 1, "too_close_to_tell": 13}, "mean_difference": -0.0177, "mean_absolute_difference_as_percent_of_the_mean_size": 24.9, "mean_absolute_difference_in_changes_between_members_as_percent_of_their_mean_size": 38.7}, "r²SCAN+rVV10 against HSE06": {"on_each_member's_sign": {"agree": 11, "disagree": 0, "too_close_to_tell": 2}, "on_each_pair's_order": {"agree": 59, "disagree": 1, "too_close_to_tell": 18}, "mean_difference": -0.0662, "mean_absolute_difference_as_percent_of_the_mean_size": 23.9, "mean_absolute_difference_in_changes_between_members_as_percent_of_their_mean_size": 39.9}, "rev-vdW-DF2 against HSE06": {"on_each_member's_sign": {"agree": 11, "disagree": 0, "too_close_to_tell": 2}, "on_each_pair's_order": {"agree": 64, "disagree": 1, "too_close_to_tell": 13}, "mean_difference": -0.0715, "mean_absolute_difference_as_percent_of_the_mean_size": 20.5, "mean_absolute_difference_in_changes_between_members_as_percent_of_their_mean_size": 28.6}}}]}